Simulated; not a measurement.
{"formula": "Ti3IrO", "space_group": "I4/mcm", "property": "plasma frequency and Fermi velocity", "method": {"name": "r²SCAN", "program": "The DFT code and BoltzTraP2 26.3.1", "known_error": "In our tests on 28 metals, its plasma frequencies missed the measured ones by 13% in the median and were mostly too high, most of all in the magnets Fe and FeSn, at 1.7 and 2.6 times the measured."}, "notes": ["BoltzTraP2 interpolated the bands from 2329 irreducible k-points. The sums over the Fermi surface are at 300 K, without spin–orbit coupling. The plasma frequency is Drude's, unscreened. All electrons are taken to have one mean free path λ, which isn't calculated. Correlations that make electrons heavier are left out.", "These are the figures of the magnetic order that is given, and can change much with that order."], "caution": "The crystal's structure or ground state is in some doubt; see the notes after the results.", "structure": {"cell": {"a": 5.68, "c": 8.329}, "sites": [["Ti", "4a", 0, 0, 0.25], ["Ti", "8h", 0.1969, 0.6969, 0], ["Ir", "4b", 0, 0.5, 0.25], ["O", "4c", 0, 0, 0]], "relaxed_in": "r²SCAN", "starting_structure": "a calculated one from the Open Quantum Materials Database"}, "values": {"plasma_frequency_eV": 2.86, "rms_fermi_velocity_1e5_m_per_s": 2.85, "resistivity_times_mean_free_path_1e-16_ohm_m2": 18.9, "lowest_plasma_frequency_eV": 2.44, "highest_plasma_frequency_eV": 3.55, "resistivity_times_mean_free_path_along_best_axis_1e-16_ohm_m2": 12.5, "resistivity_times_mean_free_path_along_worst_axis_1e-16_ohm_m2": 25.6}, "ground_state": {"method": "r²SCAN", "program": "dft", "energy_above_hull_meV_per_atom": 6, "magnetic_order": "antiferromagnetic", "kind_of_order_is_decided_in_this_method": false}, "notes_on_the_results": {"notes": ["The plasma frequency is 2.44 eV in the ab plane and 3.55 along c, with a root mean square of 2.86. On their own k-mesh, these sums have 0.52 states per eV and atom at the Fermi level.", "The resistivity times λ is 25.6 × 10⁻¹⁶ Ω m² in the ab plane and 12.5 along c, with a harmonic mean of 18.9.", "The remaining notes are on the crystal's structure and ground state.", "Another structure of this formula, one from OQMD in space group Cmcm, lies 6 meV per atom below the crystal.", "The magnetic order is undecided, since the lowest states are too close to rank with confidence. Only some starts reach its moments, and DFT often gives such a metal moments that the real one lacks, so this one's may not be real."]}, "run_times": {"this_property": ["r²SCAN single point with band energies, 15 runs (20 atoms, 360 k-points, spin-polarised): from 44 s (bands at 55 k-points) to 2.0 min (bands at 466 k-points) on 16 vCPUs (AMD EPYC), summing to 23 min.", "BoltzTraP2, band interpolation and Boltzmann transport, 5 runs (20 atoms): from 6 s (24 bands, 55 irreducible k-points) to 46 s (26 bands, 2,329 irreducible k-points) on 4 vCPUs (AMD EPYC), summing to 78 s.", "Together these used 6.1 vCPU-hours."]}}